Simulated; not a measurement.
{"formula": "RbSb(PO4)2", "space_group": "P-3", "property": "Mössbauer parameters", "of": {"nucleus": "121Sb"}, "method": {"name": "r²SCAN", "program": "dft", "known_error": "In our tests its isomer shifts missed 16 measured ones by 0.5 mm/s on average, and its quadrupole couplings missed 83 measured ones of various elements, three of them Sb's, by 10% in the median."}, "notes": ["The parameters are for atoms at rest. Velocities are for the γ ray of 37.13 keV. The coupling is eQVzz, for the ground level's tabulated quadrupole moment Q of −543 mb (Stone, IAEA, INDC(NDS)-0833, 2021).", "The isomer shift is against InSb, from the density at the nucleus by a straight line that is fitted to the measured shifts of 16 sites. In our tests that line put InSb itself at +0.47 mm/s, and not at zero. How well it ranks similar crystals hasn't been tested.", "Spin–orbit coupling is left out, which can move the gradients at and beside Sb. In our tests it moved some heavy elements' by next to nothing, and Bi's in Bi₂Se₃ by over half.", "The remaining notes are on the crystal's structure and ground state.", "The gap in r²SCAN is typically 20 to 30% too narrow, by our tests."], "structure": {"cell": {"a": 4.818, "c": 8.828}, "sites": [["Rb", "1a", 0, 0, 0], ["Sb", "1b", 0, 0, 0.5], ["P", "2d", "1/3", "2/3", 0.3016], ["O", "2d", "1/3", "2/3", 0.1343], ["O", "6g", 0.0515, 0.3494, 0.3675]], "relaxed_in": "r²SCAN", "starting_structure": "a calculated one, made by putting other elements into a structure from the Materials Project or the Crystallography Open Database and relaxing it with the learned potential PET-OMat"}, "values": {"sites": {"Sb": {"isomer_shift_mm_per_s": 9.4, "quadrupole_coupling_mm_per_s": 0.37, "Vzz_1e21_V_per_m2": -0.83, "asymmetry": 0, "Vzz_axis": "along c"}}}, "ground_state": {"method": "r²SCAN", "program": "dft", "energy_above_hull_meV_per_atom": 0, "magnetic_order": "none"}, "notes_on_the_results": {"notes": ["By Löwdin's projections, Sb's valence shell holds 0.92 s and 1.67 p electrons, of which the p orbital along the axis of Vzz holds 0.56 electrons, and the two across it 0.55 each on average. These counts move charge from anions to cations, so they compare only between sites with like neighbours, and to about 0.03 electron. In our tests an imbalance of under 0.2 electron followed the gradient poorly. In a few test crystals an s electron was worth about −19 mm/s of shift, and a p electron +1."]}, "run_times": {"this_property": ["r²SCAN single point with electric field gradients (12 atoms, 243 k-points): 10 s on 4 vCPUs (Intel Xeon).", "r²SCAN single point (12 atoms, 243 k-points): 12 s on 4 vCPUs (Intel Xeon).", "Together these used 88 vCPU-seconds."]}}